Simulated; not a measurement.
{"formula": "Ba3SrBr8", "space_group": "I4/mmm", "property": "relaxed structure and formation energy", "method": {"name": "r²SCAN+rVV10", "program": "dft"}, "notes": ["A learned potential took the relaxation's first steps, and DFT finished it. No distortion of lower symmetry was looked for, except any that an order of spins or orbitals brings, so the crystal may be unstable against one.", "The hull is built from a list of measured and predicted phases of these elements, in the same method. Most of those were relaxed by a learned potential and then loosely by DFT, which in a few left the potential's cell as it was.", "A label such as Ba1 counts that element's sites, in the structure's order.", "The formation energy is relative to bcc Ba, fcc Sr (ferromagnetic in r²SCAN+rVV10, unlike the real metal; the moments lower that metal by about 8 meV per Sr atom) and solid Br₂.", "Our list of phases has no other structure of this formula, so none was compared.", "The gap of a halide in r²SCAN+rVV10 is typically 25 to 35% too narrow, by our tests."], "values": {"formation_energy_eV_per_atom": -2.497, "energy_above_hull_meV_per_atom": 30, "cohesive_energy_eV_per_atom": 4.2, "band_gap_eV": 4.8, "gap_is_direct": true, "least_direct_gap_eV": 4.8, "density_g_per_cm3": 4.33, "volume_Å3_per_atom": 36.41, "magnetic_order": "none", "dimensions_of_bonding": 3, "is_polar": false, "nearest_neighbours_Å": {"Sr–Br": 3.22, "Ba–Br": 3.31}, "neighbours": {"Ba1": "8 Br at 3.31 Å [BaBr₈ cube]", "Ba2": "8 Br at 3.31 Å [BaBr₈ cube]", "Sr": "8 Br at 3.22 Å [SrBr₈ cube]", "Br": "1 Sr at 3.22 Å and 3 Ba at 3.31 Å"}, "lowest_mixture_of_other_formulas": [{"formula": "Ba2SrBr6", "space_group": "P-62m", "share_of_atoms": 0.75, "formation_energy_eV_per_atom": -2.517, "structure_is_by_analogy": true}, {"formula": "BaBr2", "space_group": "Pnma", "share_of_atoms": 0.25, "formation_energy_eV_per_atom": -2.556, "structure_is_from": "the Materials Project"}], "energy_above_that_mixture_meV_per_atom": 30}, "structure": {"cell": {"a": 7.589, "c": 15.17}, "sites": [["Ba", "2a", 0, 0, 0], ["Ba", "4d", 0, 0.5, 0.25], ["Sr", "2b", 0, 0, 0.5], ["Br", "16m", 0.245, 0.245, 0.3773]], "relaxed_in": "r²SCAN+rVV10", "before_relaxation": {"source": "a calculated one from the Alexandria database", "space_group": "I4/mmm", "cell": {"a": 7.711, "c": 15.43}, "sites": [["Ba", "2a", 0, 0, 0], ["Ba", "4d", 0, 0.5, 0.25], ["Sr", "2b", 0, 0, 0.5], ["Br", "16m", 0.2447, 0.2447, 0.3775]]}}, "notes_on_the_results": {"notes": ["Through its 8 Br, each Ba shares edges with 8 Ba and 4 Sr. Through its 8 Br, Sr shares edges with 12 Ba.", "The relaxed crystal is itself among the listed phases, one built by analogy.", "No moments survive from a start with parallel spins.", "The band gap is direct, at the zone-boundary point k = (0, 0, 1). The valence bands are as high at Γ, to within 0.01 eV. Here k is in the reciprocal axes of the conventional cell."], "on_the_method": {"known_error": "On compounds with a large volume per atom in our tests, it missed measured formation enthalpies by 0.06 eV per atom and volumes by 1.7% on average. Its competing phases and elements may have used any of our builds. Put on one zero, their energies agreed within 0.13 meV per atom in nine of ten, but about one magnetic run in fifty ended in another state."}}, "run_times": {"relaxation_and_ground_state": ["The learned potential PET-MAD, first guess at the structure, which DFT may not use (12 atoms): 10 s on 4 vCPUs (AMD EPYC).", "r²SCAN+rVV10 single point (12 atoms, 3×3×3 k-mesh, spin-polarised): 19 s on 4 vCPUs (Intel Xeon).", "r²SCAN+rVV10 relaxation (12 atoms, 3×3×3 k-mesh, 4 steps): 16 s on 4 vCPUs (Intel Xeon).", "r²SCAN+rVV10 relaxation (12 atoms, 5×5×5 k-mesh, 2 steps): 7 s on 16 vCPUs (AMD EPYC).", "r²SCAN+rVV10 single point with band energies (12 atoms, 3×3×3 k-mesh, bands at 41 k-points): 11 s on 16 vCPUs (Intel Xeon).", "r²SCAN+rVV10 single point with band energies (12 atoms, 3×3×3 k-mesh, bands at 17 k-points): 28 s on 4 vCPUs (Intel Xeon).", "Together these used 9.7 vCPU-minutes."]}}